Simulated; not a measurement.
{"formula": "ZnInAlS4", "space_group": "I-4", "property": "electric field gradients and quadrupole couplings", "method": {"name": "r²SCAN", "program": "dft", "known_error": "In our tests on 74 crystals, 83 quadrupole couplings of various elements lay typically 10% from the measured ones, and within 25% four times in five, though small ones can be far off."}, "notes": ["The gradients are for atoms at rest. Vzz is the tensor's principal value of largest size. A coupling is the size of eQVzz/h, for the isotope's tabulated quadrupole moment Q (Stone, IAEA, INDC(NDS)-0833, 2021).", "Spin–orbit coupling is left out, which can move the gradients at and beside In. In our tests it moved some heavy elements' by next to nothing, and Bi's in Bi₂Se₃ by over half.", "The remaining notes are on the crystal's structure and ground state.", "The gap in r²SCAN is typically 20 to 30% too narrow, by our tests."], "structure": {"cell": {"a": 5.526, "c": 10.413}, "sites": [["Zn", "2a", 0, 0, 0], ["In", "2b", 0, 0, 0.5], ["Al", "2c", 0, 0.5, 0.25], ["S", "8g", 0.2345, 0.2444, 0.1354]], "relaxed_in": "r²SCAN", "starting_structure": "a calculated one, made by putting other elements into a structure from the Materials Project or the Crystallography Open Database and relaxing it with the learned potential PET-OMat"}, "values": {"sites": {"Zn": {"Vzz_1e21_V_per_m2": -0.062, "asymmetry": 0.0, "isotope": "67Zn", "quadrupole_coupling_size_MHz": 0.182, "highest_NQR_line_MHz": 0.054}, "In": {"Vzz_1e21_V_per_m2": 1.5, "asymmetry": 0.0, "isotope": "115In", "quadrupole_coupling_size_MHz": 28.0, "highest_NQR_line_MHz": 4.66}, "Al": {"Vzz_1e21_V_per_m2": 0.164, "asymmetry": 0.0, "Vzz_axis": "along c", "isotope": "27Al", "quadrupole_coupling_size_MHz": 0.581, "highest_NQR_line_MHz": 0.174}, "S": {"Vzz_1e21_V_per_m2": -8.63, "asymmetry": 0.57, "isotope": "33S", "quadrupole_coupling_size_MHz": 14.5, "highest_NQR_line_MHz": 7.62}}}, "ground_state": {"method": "r²SCAN", "program": "dft", "energy_above_hull_meV_per_atom": 3, "magnetic_order": "none"}, "notes_on_the_results": {"notes": ["By Löwdin's projections, Al's p orbital along the axis of Vzz holds 0.55 electrons, and the two across it 0.53 each on average. These counts move charge from anions to cations, so they compare only between sites with like neighbours, and to about 0.03 electron. In our tests an imbalance of under 0.2 electron followed the gradient poorly."]}, "run_times": {"this_property": ["r²SCAN single point with electric field gradients (7 atoms, 245 k-points): 8 s on 4 vCPUs (AMD EPYC).", "r²SCAN single point (7 atoms, 245 k-points): 9 s on 4 vCPUs (AMD EPYC).", "Together these used 68 vCPU-seconds."]}}